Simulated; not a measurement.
{"subject": "A step of wet etching: the Si–C bond of Si(OH)₃–CH₂SiH₃, attacked in water by F⁻, with 2 further water molecules", "context": "The cluster is a free molecule that stands for one site of SiC or SiCO, with no lattice to hold it. The etchant is met in ammonium fluoride and buffered HF. Clusters and etchants are crossed systematically, so this needn't be a workable etch, and one step's rate isn't a film's etch rate.", "cluster_smiles": "O[Si:1](O)(O)[CH2:2][SiH3]", "etchant_smiles": "[F-:3]", "numbered_atoms": "1 is the centre, 2 leaves it, and 3 or an atom like it attacks. Protons on N, O, S and halogens are free to move, so the names are of the starting forms.", "total_charge": -1, "method": {"search": "A learned potential (OrbMol-v2), with a correction for the solvent that we fitted to DFT, searched at random for the complexes, intermediates and saddles, with protons passing directly or by way of the other molecules. It kept only paths on which the named etchant breaks the named bond, though a water may bind the centre too, and which leave the cluster's other bonds whole. So an attack by another of the molecules, on another bond or on a capping group may be faster. Most of that search ran on a quicker network that we taught to copy the potential, which then refined the lowest. All structures are closed shells, so no path by way of radicals, or of the solid's own electrons and holes, was searched.", "structures_and_vibrations": "B3LYP-D4 in PySCF, in a C-PCM continuum of water with SMD's radii (but at least 2 Å for metals), then converged the lowest candidates, followed each saddle downhill to both its ends by relaxations in short steps, and gave the vibrations, by differences of its forces. Its basis is def2-SVP on H to F, and def2-TZVP on heavier atoms without the main groups' f functions, with diffuse functions on N, chalcogens and halogens. Every structure, vibration and energy here is from DFT or beyond. ", "energies": "Final energies are single points by PySCF, in the def2-TZVPD basis with density fitting, in SMD's continuum of water at 25 °C, with SMD18's radii for Br and I and at least 2 Å for each metal. Elements past Kr have def2's scalar-relativistic core potentials, and there is no other relativity, no spin–orbit coupling and no counterpoise correction. The second continuum is C-PCM, with 1.2 times the van der Waals radii (1.32 Å for H, and at least 2.4 Å for metals) and no surface tensions. The values in a vacuum are on the same structures. There most ions with two or more negative charges don't bind their last electrons, which only the basis holds in. CCSD(T) is a composite estimate of its basis limit in a vacuum, with ωB97M-V's solvation energy added: Hartree–Fock in quadruple zeta, MP2's correlation extrapolated from triple and quadruple zeta (both by PySCF), and Psi4's DLPNO-CCSD(T) less its local MP2 in triple zeta, with its normal cut-offs, but for a tight one on pairs and looser ones on triples. The bases are jun-cc-pV(n+d)Z for H, B to F and Al to Cl, cc-pwCVnZ for the d block, and aug-cc-pwCVnZ less its highest diffuse shell for the heavier p block, with core potentials from Cu on. The d block's outer cores and the heavier p block's d shells are correlated, and other cores are frozen. On 14 small reactions of ours, the local approximation was 0.014 eV (0.6% of their mean size) from canonical CCSD(T) on average, and at most 0.04 eV (3%), and bound every complex a little too weakly.", "charges_and_bond_orders": "Charges, Wiberg's bond orders (both in intrinsic atomic orbitals) and frontier levels are ωB97M-V's in SMD. Atoms are numbered by their lines in that point's own structure, and angles are in degrees.", "free_energies": "A free energy adds to each method's energy the zero-point and thermal terms of a rigid rotor and harmonic oscillator, with Grimme's free-rotor entropy for soft modes, at 1 mol/L. Each state is the lowest arrangement that was found for it, with no symmetry number or entropy of conformers, so values are for one bond. Changes of conformer and of hydrogen bonds, the moves of protons away from an intermediate's centre or within the reactants' and products' complexes, and a metal's uptake of water are all taken to be fast.", "barriers_and_rates": "The barrier is the largest rise in free energy along the path, from the separate reactants, their complex, or any intermediate that is reached before that rise's top. B3LYP-D4, with estimated thermal terms, judges which minima off the path are so reached. But where such a minimum seemed deep enough to raise the barrier, and its way in lay within about 30 kJ/mol of that top, ωB97M-V at 25 °C settles it for all methods. Every method's barrier is along the path that is lowest by ωB97M-V, which needn't be its own lowest. Rates are Eyring's, with no tunnelling or recrossing. The continuum is that of pure water at 25 °C at every temperature, which is a rough stand-in for a hot or concentrated bath, and its own entropy is counted in the energy. Bringing molecules together costs a gas's entropy here, so a barrier from the separate reactants probably grows too fast with temperature, by roughly 15 kJ/mol in 100 K, and these rates give no reliable activation energy."}, "known_errors": "These calculations missed their check against measurements, in every method. On 31 measured rates of molecules in water, ωB97M-V's barriers are 13 kJ/mol (17%) off on average, which is over a hundredfold in rate. It orders 49 of 53 clearly different pairs of molecules' rates rightly, but its differences are about as far off as the measured ones are large. Against 19 etch rates of Si, Ge and their compounds, each taken as one site's barrier, it's 27 kJ/mol (30%) off, and orders only 16 of 21 clear pairs rightly, so it doesn't predict selectivities. Its 22 activation energies are 30 kJ/mol (51%) too low on average. No molecule tested an oxidation, fluoride's attack on Si, or any bond of Si or Ge but Si–O, and nothing tested HfO₂, ZrO₂, a low-k film or any III–V compound but AlN. In our own tests, three new searches in place of the one, with an earlier and less thorough way of following them up, moved 102 barriers by 4 kJ/mol (6%) on average, 13 of them by over 10, and by at most 26. Converging and vibrating the structures again in a triple-zeta basis on every atom moved 21 smaller cases' barriers by 1.2 kJ/mol (1.4%) on average, and by at most 4. The forces leave out the grid's response. Adding it, on a finer grid, moved 34 structures' free energies by 0.3 kJ/mol on average (0.4% of a typical barrier), and by at most 3.", "separate_reactants": {"about": "The zero of every level is the cluster alone at 1 mol/L, and the etchant together with its waters at 1 mol/L, each in the continuum.", "cluster": {"centre": "Si2", "centre's_charge": 1.86, "centre's_neighbours": [{"atoms": "Si2–C5", "group": "CH₂(Si), which leaves", "length_ang": 1.842, "bond_order": 0.78, "charge": -1.14}, {"atoms": "Si2–O1", "group": "OH", "length_ang": 1.65, "bond_order": 0.75, "charge": -0.92, "hydrogen_bonds_accepted": 0, "angle_from_the_leaving_atom": 107}, {"atoms": "Si2–O3", "group": "OH", "length_ang": 1.645, "bond_order": 0.75, "charge": -0.92, "hydrogen_bonds_accepted": 0, "angle_from_the_leaving_atom": 108}, {"atoms": "Si2–O4", "group": "OH", "length_ang": 1.652, "bond_order": 0.75, "charge": -0.91, "hydrogen_bonds_accepted": 0, "angle_from_the_leaving_atom": 115}], "highest_filled_eV": -10.857, "lowest_empty_eV": 0.716}, "etchant_with_its_waters": {"molecules": "F⁻ + 2 H₂O", "highest_filled_eV": -10.877, "imaginary_modes_counted_as_real_per_cm": ["32i"]}}, "mechanism": "associative: the centre takes a new group, and the bond breaks afterwards", "lowest_path_found": [{"point": "the reactants' complex", "molecules": "Si₂CH₈O₃ + F⁻ + 2 H₂O", "free_energy_at_25_C_kJ_per_mol": {"ωB97M-V": 0.1, "PBE0-D3(BJ)": -3.2, "r²SCAN-D4": -9.0, "LC-ωPBE-D3(BJ)": 5.1, "CCSD(T)": 1.9, "ωB97M-V in C-PCM": -5.2}, "energy_without_thermal_terms_by_ωB97M-V_kJ_per_mol": -67.2, "centre": "Si2", "centre's_charge": 1.81, "centre's_neighbours": [{"atoms": "Si2–C5", "group": "CH₂(Si), which leaves", "length_ang": 1.848, "bond_order": 0.79, "charge": -1.13}, {"atoms": "Si2–O1", "group": "OH", "length_ang": 1.651, "bond_order": 0.76, "charge": -0.94, "hydrogen_bonds_accepted": 0, "angle_from_the_leaving_atom": 108}, {"atoms": "Si2–O3", "group": "OH", "length_ang": 1.651, "bond_order": 0.74, "charge": -0.95, "hydrogen_bonds_accepted": 0, "angle_from_the_leaving_atom": 108}, {"atoms": "Si2–O4", "group": "OH", "length_ang": 1.646, "bond_order": 0.77, "charge": -0.96, "hydrogen_bonds_accepted": 0, "angle_from_the_leaving_atom": 110}]}, {"point": "saddle 1", "what": "Between the two ends of its descents, Si2–F7 forms.", "unstable_mode_per_cm": "159i", "that_mode_mostly_changes": ["Si2–F7"], "free_energy_at_25_C_kJ_per_mol": {"ωB97M-V": 35.1, "PBE0-D3(BJ)": 41.6, "r²SCAN-D4": 35.3, "LC-ωPBE-D3(BJ)": 42.4, "CCSD(T)": 38.5, "ωB97M-V in C-PCM": 37.2}, "energy_without_thermal_terms_by_ωB97M-V_kJ_per_mol": -26.4, "centre": "Si2", "centre's_charge": 1.82, "centre's_neighbours": [{"atoms": "Si2–C5", "group": "CH₂(Si), which leaves", "length_ang": 1.859, "bond_order": 0.75, "charge": -1.12}, {"atoms": "Si2–O1", "group": "OH", "length_ang": 1.664, "bond_order": 0.73, "charge": -0.92, "hydrogen_bonds_accepted": 0, "angle_from_the_leaving_atom": 118}, {"atoms": "Si2–O3", "group": "OH", "length_ang": 1.695, "bond_order": 0.65, "charge": -0.9, "hydrogen_bonds_accepted": 1, "angle_from_the_leaving_atom": 100}, {"atoms": "Si2–O4", "group": "OH", "length_ang": 1.667, "bond_order": 0.72, "charge": -0.93, "hydrogen_bonds_accepted": 0, "angle_from_the_leaving_atom": 118}, {"atoms": "Si2–F7", "group": "F", "length_ang": 2.268, "bond_order": 0.19, "charge": -0.72, "hydrogen_bonds_accepted": 1, "angle_from_the_leaving_atom": 85}]}, {"point": "intermediate 1", "what": "an adduct", "molecules": "Si₂CH₈O₃F⁻ + 2 H₂O", "free_energy_at_25_C_kJ_per_mol": {"ωB97M-V": 26.3, "PBE0-D3(BJ)": 32.2, "r²SCAN-D4": 24.2, "LC-ωPBE-D3(BJ)": 35.4, "CCSD(T)": 26.3, "ωB97M-V in C-PCM": 22.9}, "energy_without_thermal_terms_by_ωB97M-V_kJ_per_mol": -45.6, "centre": "Si2", "centre's_charge": 1.82, "centre's_neighbours": [{"atoms": "Si2–C5", "group": "CH₂(Si), which leaves", "length_ang": 1.883, "bond_order": 0.72, "charge": -1.12}, {"atoms": "Si2–O1", "group": "OH", "length_ang": 1.697, "bond_order": 0.69, "charge": -0.93, "hydrogen_bonds_accepted": 0, "angle_from_the_leaving_atom": 121}, {"atoms": "Si2–O3", "group": "OH", "length_ang": 1.703, "bond_order": 0.67, "charge": -0.89, "hydrogen_bonds_accepted": 1, "angle_from_the_leaving_atom": 120}, {"atoms": "Si2–O4", "group": "OH", "length_ang": 1.766, "bond_order": 0.55, "charge": -0.91, "hydrogen_bonds_accepted": 1, "angle_from_the_leaving_atom": 92}, {"atoms": "Si2–F7", "group": "F", "length_ang": 1.791, "bond_order": 0.44, "charge": -0.69, "hydrogen_bonds_accepted": 0, "angle_from_the_leaving_atom": 91}]}, {"point": "saddle 2", "what": "Between the two ends of its descents, Si2–C5 breaks and H20 moves from O4 to C5.", "unstable_mode_per_cm": "320i", "that_mode_mostly_changes": ["C5–H20"], "free_energy_at_25_C_kJ_per_mol": {"ωB97M-V": 117.2, "PBE0-D3(BJ)": 117.3, "r²SCAN-D4": 107.4, "LC-ωPBE-D3(BJ)": 135.9, "CCSD(T)": 115.1, "ωB97M-V in C-PCM": 111.1}, "energy_without_thermal_terms_by_ωB97M-V_kJ_per_mol": 62.7, "centre": "Si2", "centre's_charge": 1.96, "centre's_neighbours": [{"atoms": "Si2–C5", "group": "CH₂(Si), which leaves", "length_ang": 2.808, "bond_order": 0.14, "charge": -1.23}, {"atoms": "Si2–O1", "group": "OH", "length_ang": 1.648, "bond_order": 0.72, "charge": -0.89, "hydrogen_bonds_accepted": 1, "angle_from_the_leaving_atom": 84}, {"atoms": "Si2–O3", "group": "OH", "length_ang": 1.64, "bond_order": 0.75, "charge": -0.91, "hydrogen_bonds_accepted": 0, "angle_from_the_leaving_atom": 84}, {"atoms": "Si2–O4", "group": "OH", "length_ang": 1.644, "bond_order": 0.73, "charge": -0.93, "hydrogen_bonds_accepted": 1, "angle_from_the_leaving_atom": 71}, {"atoms": "Si2–F7", "group": "F", "length_ang": 1.624, "bond_order": 0.59, "charge": -0.6, "hydrogen_bonds_accepted": 0, "angle_from_the_leaving_atom": 174}], "other_changing_bonds": [{"atoms": "O4–H20", "length_ang": 1.028, "bond_order": 0.66}, {"atoms": "C5–H20", "length_ang": 1.838, "bond_order": 0.15}], "other_imaginary_modes_counted_as_real_per_cm": ["15i"]}, {"point": "the products' complex", "molecules": "SiH₂O₃F⁻ + SiCH₆ + 2 H₂O", "free_energy_at_25_C_kJ_per_mol": {"ωB97M-V": -60.0, "PBE0-D3(BJ)": -55.7, "r²SCAN-D4": -69.4, "LC-ωPBE-D3(BJ)": -47.9, "CCSD(T)": -62.9, "ωB97M-V in C-PCM": -58.9}, "energy_without_thermal_terms_by_ωB97M-V_kJ_per_mol": -118.2, "centre": "Si2", "centre's_charge": 1.91, "centre's_neighbours": [{"atoms": "Si2–C5", "group": "CH₃(Si), which leaves", "length_ang": 4.261, "bond_order": 0, "charge": -0.88}, {"atoms": "Si2–O1", "group": "OH", "length_ang": 1.645, "bond_order": 0.73, "charge": -0.96, "hydrogen_bonds_accepted": 0}, {"atoms": "Si2–O3", "group": "OH", "length_ang": 1.658, "bond_order": 0.7, "charge": -0.93, "hydrogen_bonds_accepted": 0}, {"atoms": "Si2–O4", "group": "O", "length_ang": 1.57, "bond_order": 1.04, "charge": -1.14, "hydrogen_bonds_accepted": 1}, {"atoms": "Si2–F7", "group": "F", "length_ang": 1.639, "bond_order": 0.57, "charge": -0.62, "hydrogen_bonds_accepted": 0}], "imaginary_modes_counted_as_real_per_cm": ["25i"]}], "barrier": {"at_25_C_kJ_per_mol": {"ωB97M-V": 117.2, "PBE0-D3(BJ)": 120.5, "r²SCAN-D4": 116.4, "LC-ωPBE-D3(BJ)": 135.9, "CCSD(T)": 115.1, "ωB97M-V in C-PCM": 116.3}, "range_over_the_methods_kJ_per_mol": 20.8, "that_range_as_percent_of_ωB97M-V's_barrier": 18, "by_ωB97M-V_it_runs": "from the separate reactants to saddle 2", "its_parts_by_ωB97M-V_kJ_per_mol": {"energy_in_a_vacuum": -65.1, "the_continuum": 127.8, "zero_point_energy": 4.1, "thermal_enthalpy": -1.1, "minus_T_times_entropy": 51.6}, "the_same_rise_by_the_structures'_B3LYP-D4_kJ_per_mol": 144.8}, "rates": [{"celsius": 25, "barrier_by_ωB97M-V_kJ_per_mol": 117.2, "log10_of_the_rate_per_second_with_1_mol_per_L_of_etchant": {"ωB97M-V": -7.7, "PBE0-D3(BJ)": -8.3, "r²SCAN-D4": -7.6, "LC-ωPBE-D3(BJ)": -11.0, "CCSD(T)": -7.4, "ωB97M-V in C-PCM": -7.6}, "log10_of_the_dilute_rate_constant_from_the_separate_reactants_by_ωB97M-V_L_per_mol_s": -7.7}, {"celsius": 80, "barrier_by_ωB97M-V_kJ_per_mol": 126.8, "log10_of_the_rate_per_second_with_1_mol_per_L_of_etchant": {"ωB97M-V": -5.9, "PBE0-D3(BJ)": -5.9, "r²SCAN-D4": -4.4, "LC-ωPBE-D3(BJ)": -8.7, "CCSD(T)": -5.6, "ωB97M-V in C-PCM": -5.0}}], "net_reaction": {"about": "That bond's reaction with the neutral reagent, between separate molecules in the continuum with no explicit water, each at 1 mol/L but for water, which is pure. Against eight measured equilibria, ωB97M-V's net reactions are 28 kJ/mol (109%) too favourable for the four in which HF replaces a borate's OH, and 6 (47%) off on average for the rest. Against the NBS tables (Wagman et al., J. Phys. Chem. Ref. Data 11, Suppl. 2, 1982), ωB97M-V in SMD hydrates a lone HF 14 kJ/mol (43%) too weakly, and a water 4 kJ/mol (16%) too strongly, which by itself makes the side with HF too high.", "smiles": "F + O[Si](O)(O)C[SiH3] >> C[SiH3] + O[Si](O)(O)F", "free_energy_at_25_C_kJ_per_mol": {"ωB97M-V": -129.9, "PBE0-D3(BJ)": -123.0, "r²SCAN-D4": -136.6, "LC-ωPBE-D3(BJ)": -122.5, "CCSD(T)": -131.2, "ωB97M-V in C-PCM": -133.5}, "energy_without_thermal_terms_by_ωB97M-V_kJ_per_mol": -122.9}, "starts_in_the_search": 8116, "series": ["Si–CH₂SiH₃, with OH or F on the centre, in which what changes is the number of F groups on the centre", "Si(OH)₃ bound to a bridging C, in which what changes is the group that leaves", "Si(OH)–CH₂SiH₃, with OH or CH₂SiH₃ on the centre, in which what changes is the number of CH₂SiH₃ groups on the centre", "Si(OH)₃ bound to SiH₃ through a bridge, in which what changes is the bridge", "Si(OH)₃–CH₂SiH₃ with each etchant"], "structures_ang": {"the separate cluster": ["O -1.089 -1.054 -1.231", "Si 0.405 -0.538 -0.759", "O 1.176 -1.625 0.206", "O 1.382 -0.367 -2.080", "C 0.154 1.007 0.211", "Si -0.851 0.900 1.792", "H -1.162 -1.797 -1.848", "H 1.518 -2.446 -0.178", "H 1.048 0.132 -2.840", "H -0.332 1.747 -0.449", "H 1.149 1.413 0.467", "H -0.219 -0.029 2.763", "H -0.950 2.239 2.430", "H -2.228 0.418 1.516"], "the reactants' complex": ["O -0.240 0.002 -1.985", "Si -0.547 -0.177 -0.373", "O -0.596 1.297 0.369", "O 0.616 -1.115 0.319", "C -2.201 -0.978 -0.178", "Si -2.740 -1.423 1.558", "F 2.926 -0.003 0.065", "O 2.416 0.457 -2.430", "O 1.915 2.228 0.893", "H 0.700 0.203 -2.234", "H 0.277 1.709 0.598", "H 1.552 -0.758 0.263", "H -2.961 -0.301 -0.607", "H -2.218 -1.899 -0.788", "H -4.107 -2.009 1.550", "H -1.823 -2.421 2.167", "H -2.766 -0.225 2.439", "H 2.615 1.388 -2.610", "H 2.703 0.305 -1.483", "H 2.089 2.332 1.841", "H 2.391 1.390 0.626"], "saddle 1": ["O 0.194 -1.396 2.389", "Si -0.248 -0.309 1.209", "O -1.929 -0.521 1.257", "O -0.189 1.302 1.636", "C 0.076 -0.756 -0.566", "Si 0.041 0.680 -1.760", "F 1.988 0.051 1.327", "O 3.737 0.145 -0.560", "O -3.684 -0.494 -0.852", "H 1.157 -1.351 2.512", "H -2.372 -0.237 2.070", "H 0.741 1.573 1.713", "H 1.054 -1.252 -0.662", "H -0.696 -1.475 -0.889", "H 1.094 1.682 -1.452", "H -1.273 1.377 -1.723", "H 0.259 0.217 -3.158", "H 3.470 0.874 -1.137", "H 3.039 0.121 0.158", "H -3.419 0.255 -1.406", "H -3.038 -0.486 -0.105"], "intermediate 1": ["O -2.185 1.229 0.491", "Si -0.564 0.739 0.606", "O 0.632 1.934 0.809", "O -0.405 0.826 -1.151", "C -0.101 -1.086 0.627", "Si -1.566 -2.228 0.476", "F -0.762 0.726 2.386", "O 3.062 1.415 -0.459", "O 1.732 -0.057 -2.479", "H -2.596 1.330 1.361", "H 2.748 0.861 -1.205", "H -0.681 1.673 -1.528", "H 0.418 -1.340 1.565", "H 0.579 -1.318 -0.209", "H -2.298 -2.017 -0.803", "H -1.157 -3.661 0.512", "H -2.538 -2.027 1.585", "H 2.229 1.634 0.018", "H 0.905 0.232 -1.997", "H 1.776 -1.016 -2.346", "H 0.771 2.153 1.742"], "saddle 2": ["O 1.290 0.734 1.157", "Si 1.781 -0.371 0.037", "O 2.918 0.143 -1.027", "O 0.655 -1.438 -0.508", "C 0.011 0.988 -1.669", "Si -1.708 1.263 -1.135", "F 2.701 -1.304 0.996", "O -0.336 -0.503 3.207", "O -1.310 -2.294 1.260", "H 0.686 1.414 0.820", "H 2.566 0.684 -1.751", "H -0.624 -2.039 0.599", "H 0.082 0.715 -2.738", "H 0.615 1.902 -1.515", "H -2.531 0.014 -1.233", "H -1.757 1.665 0.309", "H -2.562 2.300 -1.822", "H 0.258 0.002 2.617", "H -0.748 -1.156 2.599", "H 0.155 -0.749 -1.084", "H -2.142 -1.969 0.883"], "the products' complex": ["O 0.466 0.771 -2.049", "Si 1.678 -0.260 -1.631", "O 1.305 -1.730 -2.302", "O 2.092 -0.265 -0.116", "C -1.975 -0.319 0.561", "Si -1.165 -1.886 1.173", "F 2.930 0.160 -2.603", "O 1.264 1.446 1.630", "O -0.004 2.831 -0.315", "H 0.281 1.531 -1.441", "H 0.686 -2.281 -1.801", "H -0.952 2.898 -0.127", "H -2.773 -0.553 -0.163", "H -2.421 0.239 1.400", "H -0.531 -2.635 0.054", "H -0.116 -1.596 2.185", "H -2.165 -2.791 1.805", "H 1.584 0.744 0.962", "H 0.663 0.976 2.226", "H -1.237 0.329 0.066", "H 0.390 2.392 0.486"]}, "run_times": ["search by a learned potential (OrbMol-v2) plus a model of solvation, 2 runs (14 to 21 atoms): 36 to 1,388 s each on 16 vCPUs (AMD EPYC).", "convergence of saddles, with the descents to their ends, by B3LYP-D4 in C-PCM water, in PySCF, 2 runs (21 atoms): 356 to 434 s each on 8 vCPUs (AMD EPYC).", "relaxation of the lowest candidates by B3LYP-D4 in C-PCM water, in PySCF, 3 runs (21 atoms): 198 to 339 s each on 8 vCPUs (AMD EPYC).", "vibrations by B3LYP-D4 in C-PCM water, in PySCF, 5 runs (21 atoms): 381 to 445 s each on 16 vCPUs (AMD EPYC).", "relaxation of the lowest candidates by B3LYP-D4 in C-PCM water, in PySCF, 5 runs (2 to 14 atoms): 12 to 429 s each on 4 vCPUs (AMD EPYC, Intel Xeon).", "vibrations by B3LYP-D4 in C-PCM water, in PySCF, 5 runs (2 to 14 atoms): 7 to 440 s each on 4 vCPUs (AMD EPYC, Intel Xeon).", "search by a learned potential (OrbMol-v2) plus a model of solvation, 4 runs (2 to 8 atoms): 11 to 398 s each on 4 vCPUs (AMD EPYC, Intel Xeon).", "def2-TZVPD single points in PySCF, in four functionals in SMD water, and in ωB97M-V also in C-PCM and a vacuum, 10 runs (2 to 21 atoms): 11 to 769 s each on 4 vCPUs (AMD EPYC, Intel Xeon)."]}